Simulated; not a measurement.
{"formula": "CaYRh6B4", "space_group": "Pmmm", "property": "magnetic moments under pressure", "method": {"name": "r²SCAN, from cells of slightly less and more volume with the shape and atoms relaxed, at 0 K", "program": "dft", "known_error": "In our tests of r²SCAN on three strongly magnetic metals, the net moment's fall with pressure was within 12% of the measured one in two of them, but three times too small in YFe₂, and in 29 crystals whose d ln m/d ln V was 1 or more, another meta-GGA found no magnetic order in half, and typically differed by a factor of two in the rest."}, "caution": "Some of these results are doubtful; see the notes after them.", "structure": {"cell": {"a": 2.941, "b": 5.541, "c": 9.598}, "sites": [["Ca", "1a", 0, 0, 0], ["Y", "1g", 0, 0.5, 0.5], ["Rh", "1d", 0.5, 0, 0.5], ["Rh", "1f", 0.5, 0.5, 0], ["Rh", "4v", 0.5, 0.2522, 0.2529], ["B", "2q", 0, 0, 0.3322], ["B", "2r", 0, 0.5, 0.1655]], "relaxed_in": "r²SCAN", "starting_structure": "a calculated one, made by putting other elements into a structure from the Materials Project or the Crystallography Open Database and relaxing it with the learned potential PET-OMat"}, "values": {"log_moment_slope_with_log_volume": null, "hydrostatic_bulk_modulus_GPa": 213}, "ground_state": {"method": "r²SCAN", "program": "dft", "energy_above_hull_meV_per_atom": 16, "magnetic_order": "ferromagnetic", "kind_of_order_is_decided_in_this_method": false}, "notes_on_the_results": {"notes": ["With 2% less and more volume (steps of 0.02 in ln V), and the shape and atoms relaxed, in the same magnetic order, the pressure changes by +4.44 and −4.06 GPa, which is a bulk modulus of 213 GPa. Each 1% of volume changes a by 0.31%, b by 0.34% and c by 0.34%.", "The moments are too weak for a slope, at 0.018 μB per atom. From the squeezed cell to the stretched one, the integral of the spin density's size is 0.018, 0.018 and 0.018 μB per atom.", "Its elastic constants didn't settle whether the structure is mechanically stable, and these results are for it with its symmetry kept.", "The remaining notes are on the crystal's structure and ground state.", "The magnetic order is undecided, since no order with opposed spins was tried. DFT often gives a metal weak moments that the real one lacks, so this one's may not be real."]}, "run_times": {"this_property": ["r²SCAN relaxation in a fixed cell, 8 runs (12 atoms, 560 k-points, spin-polarised): from 33 s (3 steps) to 66 s (5 steps) on 16 vCPUs, summing to 6.2 min."]}}